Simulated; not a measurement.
{"formula": "Mg4Pd5Sn4", "space_group": "R3m", "property": "electric field gradients and quadrupole couplings", "method": {"name": "r²SCAN", "program": "our DFT code", "known_error": "In our tests on 74 crystals, 83 quadrupole couplings of various elements lay typically 10% from the measured ones, and within 25% four times in five, though small ones can be far off."}, "notes": ["The gradients are for atoms at rest. Vzz is the tensor's principal value of largest size. A coupling is the size of eQVzz/h, for the isotope's tabulated quadrupole moment Q (Stone, IAEA, INDC(NDS)-0833, 2021). A site's number counts its element's sites in the structure's order.", "Spin–orbit coupling is left out, which can move the gradients at and beside Sn. In our tests it moved some heavy elements' by next to nothing, and Bi's in Bi₂Se₃ by over half."], "caution": "Some of these results are doubtful; see the notes after them.", "structure": {"cell": {"a": 4.484, "c": 43.823}, "sites": [["Mg", "3a", 0, 0, 0], ["Mg", "3a", 0, 0, 0.2451], ["Mg", "3a", 0, 0, 0.4975], ["Mg", "3a", 0, 0, 0.7478], ["Pd", "3a", 0, 0, 0.0607], ["Pd", "3a", 0, 0, 0.3095], ["Pd", "3a", 0, 0, 0.5614], ["Pd", "3a", 0, 0, 0.81], ["Pd", "3a", 0, 0, 0.935], ["Sn", "3a", 0, 0, 0.1226], ["Sn", "3a", 0, 0, 0.373], ["Sn", "3a", 0, 0, 0.6245], ["Sn", "3a", 0, 0, 0.8713]], "relaxed_in": "r²SCAN", "starting_structure": "a guess, made by putting other elements into another crystal's structure, and relaxing or resizing it with learned potentials"}, "values": {"sites": {"Mg1": {"Vzz_1e21_V_per_m2": -1.25, "asymmetry": 0.0, "Vzz_axis": "along c (towards a neighbouring Pd)", "isotope": "25Mg", "quadrupole_coupling_size_MHz": 6.0, "highest_NQR_line_MHz": 1.8}, "Mg2": {"Vzz_1e21_V_per_m2": 1.47, "asymmetry": 0.0, "Vzz_axis": "along c (towards a neighbouring Pd)", "isotope": "25Mg", "quadrupole_coupling_size_MHz": 7.08, "highest_NQR_line_MHz": 2.12}, "Mg3": {"Vzz_1e21_V_per_m2": -0.07, "asymmetry": 0.0, "Vzz_axis": "along c (towards a neighbouring Pd)", "isotope": "25Mg", "quadrupole_coupling_size_MHz": 0.349, "highest_NQR_line_MHz": 0.105}, "Mg4": {"Vzz_1e21_V_per_m2": 0.0}, "Pd1": {"Vzz_1e21_V_per_m2": -1.64, "asymmetry": 0.0, "isotope": "105Pd", "quadrupole_coupling_size_MHz": 26.2, "highest_NQR_line_MHz": 7.87}, "Pd2": {"Vzz_1e21_V_per_m2": -1.87, "asymmetry": 0.0, "isotope": "105Pd", "quadrupole_coupling_size_MHz": 29.8, "highest_NQR_line_MHz": 8.95}, "Pd3": {"Vzz_1e21_V_per_m2": 0.89, "asymmetry": 0.0, "isotope": "105Pd", "quadrupole_coupling_size_MHz": 14.2, "highest_NQR_line_MHz": 4.26}, "Pd4": {"Vzz_1e21_V_per_m2": -0.51, "asymmetry": 0.0, "isotope": "105Pd", "quadrupole_coupling_size_MHz": 8.07, "highest_NQR_line_MHz": 2.42}, "Pd5": {"Vzz_1e21_V_per_m2": 0.91, "asymmetry": 0.0, "isotope": "105Pd", "quadrupole_coupling_size_MHz": 14.6, "highest_NQR_line_MHz": 4.37}, "Sn1": {"Vzz_1e21_V_per_m2": -2.65, "asymmetry": 0.0}, "Sn2": {"Vzz_1e21_V_per_m2": 0.88, "asymmetry": 0.0}, "Sn3": {"Vzz_1e21_V_per_m2": 8.22, "asymmetry": 0.0}, "Sn4": {"Vzz_1e21_V_per_m2": -8.48, "asymmetry": 0.0}}}, "ground_state": {"method": "r²SCAN", "program": "our DFT code", "energy_above_hull_meV_per_atom": 1, "magnetic_order": "none"}, "notes_on_the_results": {"notes": ["At Mg4, Vzz is under 0.005 in size, and is counted as zero.", "The gradient at Pd1, Pd2, Pd3, Pd4 and Pd5 is what is left of large parts that cancel. In our repeats of gradients over 0.3 × 10²¹ V/m² that passed our other checks, our DFT code's and VASP's sizes differed by over a quarter at 3 of 36 sites of Pd and 12 of 55 of Pt.", "At Pd1, Pd2, Pd3, Pd4, Pd5, Sn1, Sn2, Sn3 and Sn4, a coarser mesh of k-points may change the gradient by up to a quarter, or by 0.04 × 10²¹ V/m² where it is small."]}, "run_times": {"this_property": ["Our DFT code, r²SCAN single point with electric field gradients (13 atoms, 784 k-points): 23 s on 16 vCPUs (AMD EPYC).", "Our DFT code, r²SCAN single point with electric field gradients (13 atoms, 432 k-points): 40 s on 4 vCPUs (AMD EPYC).", "Together these used 8.8 vCPU-minutes."]}}